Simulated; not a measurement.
{"formula": "PtSe2", "space_group": "P-3m1", "property": "relaxed structure and ground state", "method": {"name": "LDA", "program": "dft", "in_general": "The crystal is relaxed with density functional theory in a plane-wave PAW code, using LDA, the local density approximation, with spin. DFT starts from a learned potential's guess (PET-MAD or PET-OMat) where that lies near the starting structure, and from the starting structure too where the guess goes far. A few collinear magnetic orders are tried wherever a moment survives, and the relaxation keeps the starting symmetry unless such an order lowers it. All this is at 0 K, for perfectly ordered crystals, without zero-point energy, spin–orbit coupling, a Hubbard U or long-range dispersion forces.", "caveats": ["Its PAW files were made for PBE, and in tests two programs' LDA formation energies typically differed by 0.01 eV per atom, and by 0.02 in oxides."]}, "structure": {"cell": {"a": 3.742, "c": 4.767}, "sites": [["Pt", "1a", 0, 0, 0], ["Se", "2d", "1/3", "2/3", 0.2642]], "relaxed_in": "LDA", "starting_structure": "a measured one from the Crystallography Open Database", "before_relaxation": {"space_group": "P-3m1", "cell": {"a": 3.731, "c": 5.072}, "sites": [["Pt", "1a", 0, 0, 0], ["Se", "2d", "1/3", "2/3", 0.25]]}}, "values": {"volume_Å3_per_atom": 19.26, "density_g_per_cm3": 10.14, "formation_energy_eV_per_atom": -0.424, "band_gap_eV": 0.0, "magnetic_order": "none"}, "measured": ["Measured at an unlisted temperature: a = 3.731 Å and c = 5.072 Å (Zeitschrift für Physikalische Chemie, Abteilung B: Chemie der Elementarprozesse, Aufbau der Materie 2, 349, 1929; COD 1539198). Cells that old were often given in kX units, and so may be 0.2% too short. The relaxed volume is 5.5% smaller. In the measured cell, the relaxed fractional coordinates put every atom within 0.08 Å of its measured place."], "notes_on_the_results": {"notes": ["Relaxed PtSe₂: space group P-3m1, 3 atoms in the primitive cell, 19.26 Å³ per atom, 10.14 g/cm³", "Neighbours: Pt has 6 Se at 2.50 Å [PtSe₆ octahedron, angles 83 to 97°]. Se has 3 Pt at 2.50 Å. The shortest Pt–Pt distance is 3.74 Å.", "The strongest bonds, judged by their lengths, form layers, and the shortest contact between those is Se–Se at 3.12 Å.", "Formation energy: −0.424 eV per atom, from fcc Pt (space group Fm-3m) and trigonal Se (space group P3_121).", "Magnetism: no moments. No lower state came from starting with parallel spins.", "Band gap (LDA): none, so it is a metal. Its electrons could fill whole bands, but these overlap the next by at least 0.97 eV. The density of states at the Fermi level, averaged over about 0.1 eV, is 0.27 per eV per atom."]}, "run_times": {"this_calculation": ["LDA single point, 4 runs (3 atoms): from 3 s (800 k-points, light settings) to 5 s (800 k-points, spin-polarised, light settings) on 4 vCPUs, summing to 16 s.", "LDA relaxation, 3 runs (3 atoms): from 10 s (384 k-points, 11 steps) to 27 s (3,888 k-points, 5 steps) on 4 vCPUs (AMD EPYC), summing to 47 s.", "LDA single point with band energies (3 atoms, 864 k-points, bands at 394 k-points): 4 s on 4 vCPUs (AMD EPYC).", "Together these used 4.5 vCPU-minutes."]}}